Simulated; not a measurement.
{"property": "how strain changes a hop's barrier", "host": "zinc-blende BAs", "formula": "BAs", "defect": "Sc on a site of B paired with a vacancy of B", "symbol": "Sc_B–v_B", "method": "Plane-wave PAW DFT, in a supercell of 256 sites with one k-point away from Γ, Gaussian smearing of 0.01 eV and no symmetry, at 0 K and without vibrations, dispersion or spin–orbit coupling. The starts are the lowest form and the highest saddle of the lowest path for long-range travel that a search with elastic bands had found in r²SCAN, without strain and with an older build. That path keeps the vacancy within 4.7 Å of the guest. r²SCAN relaxed the atoms to 0.005 eV/Å without strain, and to 0.01 at each strain of the series. The saddle, to twice those forces, came from a minimum-mode search that tested its curvature and order once but not its ends, and was mostly followed by relaxations across that mode and our own Newton steps along it. HSE06 and PBEsol each moved the atoms again, without strain. Each method has its own lattice and elastic constants, and its cutoff's middle is 450 eV in r²SCAN, 390 eV in HSE06 and 390 eV in PBEsol. Each relaxed cell was searched for lower electronic states. A strained one starts from the unstrained structure and magnetic order, so another form may come lower under strain. Dipoles come from the stress less the perfect supercell's, averaged over the defect's own symmetry. Charged formation energies have Kumagai and Oba's correction, with r²SCAN's static permittivity and its slope in the strain. Their dipoles take the band edge's own slope, in place of the program's estimated offset. A barrier is a plain difference of energies.", "known_error": "This kind missed its check against measurements. The main methods missed five measured migration volumes, all small, by 93% of their mean size on average. Only one was in a host with a gap, germanium, where r²SCAN has the right sign but over twice the size. No saddle's anisotropy was checked. A migration volume can depend on the supercell's size, mostly in oxides and Ge. In r²SCAN a larger supercell changed 13 of 77 migration volumes by over 10% and 0.5 Å³, with a median of 19% among those. Ten of them were among the 32 in oxides, and two among the five in Ge.", "definitions": "Strain and stress are positive in tension. The conventional cell's a lies along x and its b in the plane of x and y, and tensors are listed as xx, yy, zz, yz, xz and xy. The elastic dipole is minus the formation energy's slope in the strain, with the atoms' chemical potentials fixed. The relaxation volume is that energy's slope in the pressure, where 1 Å³ is 6.24 meV/GPa. It's the crystal's change of volume at a fixed number of sites. An atom's listed neighbours are only its nearest, and may leave out bonds that are over about a tenth longer. So these volumes and the series leave out the new site that a vacancy's atom may take elsewhere, which its formation volume and enthalpy would include. A charged defect's values depend on where its electrons go, and have the Fermi level tied to the valence band's top unless they name the conduction band. Where a strain splits either edge, dipoles and slopes take its mean. The barrier is the saddle's energy over the lowest form's, which needn't lie beside it, and leaves out the defect's formation. The migration dipole is the saddle's less the mean over the lowest form's orientations, and a positive migration volume means that pressure raises the barrier. Under biaxial strain the crystal is a film on the named plane with a free face, and under uniaxial stress a bar along the named direction with free sides, both by linear elasticity. Planes or directions that are alike in r²SCAN are listed apart where another method tells them apart. They may be alike only by chance. Otherwise that method's state has less symmetry, or a slight distortion was averaged away in r²SCAN, and then which of them is singled out is arbitrary. Slopes are for the printed orientation under each equivalent plane or direction. The series takes at each sign the one that lowers the energy most, as if the defect could turn, and does so for the form and the saddle separately, so it gives the easiest copy of this hop, which needn't be enough for long-range travel. The barrier's slopes hold only while a strain splits the lowest form's orientations by less than kT.", "notes": ["This charge needn't be the stable one at a given Fermi level.", "At a uniaxial strain of +1% in r²SCAN, the saddle may have changed its form, as an atom moved 0.40 Å and its energy is 23 meV higher than the stresses account for."], "host_crystal": {"space_group": "F-43m", "a_b_c_Å": {"r²SCAN": [4.785, 4.785, 4.785], "HSE06": [4.771, 4.771, 4.771], "PBEsol": [4.768, 4.768, 4.768]}, "volume_per_atom_Å3": {"r²SCAN": 13.69, "HSE06": 13.58, "PBEsol": 13.55}, "bulk_modulus_GPa": {"r²SCAN": 140, "HSE06": 146, "PBEsol": 140}, "elastic_constants_in_r²SCAN_GPa": {"C11": 289, "C12": 66, "C44": 157}, "band_gap_eV": {"r²SCAN": 1.38, "HSE06": 1.82, "PBEsol": 1.08}, "gap_under_pressure_meV_per_GPa": {"r²SCAN": -7.0, "HSE06": -6.7, "PBEsol": -7.1}}, "lowest_form": {"charge": -3, "net_spin_μB": 0, "structure_in_r²SCAN": {"point_group_within_0.04_Å": "mm2", "in_words": "One Sc lies between the sites, with 5 As at 2.39 to 2.53 Å, 2 B at 2.44 Å and 1 As at 2.77 Å. A site of B, which in the perfect crystal has 4 neighbours at a mean 2.07 Å, is empty, with 1 As at 1.98 Å and 3 As at 2.19 to 2.27 Å from its middle. A second has the same distances. The host's other largest moves are As by 0.32 Å.", "nearest_atoms_Å": ["Sc 0.00 0.00 -0.58", "As 2.34 2.34 1.43", "As -2.34 -2.34 1.43", "As -0.04 2.50 -0.95", "As -2.50 0.04 -0.95", "As 0.04 -2.50 -0.95", "As 2.50 -0.04 -0.95", "As 0.00 0.00 1.81", "B -1.30 1.30 -2.19", "B 1.30 -1.30 -2.19", "As 0.00 0.00 -3.35"]}, "Bader_charges_and_volumes_in_r²SCAN": "Sc +1.53 e and 9.5 Å³; the perfect host's As -0.21 e and 18.7 Å³; the perfect host's B +0.21 e and 8.7 Å³", "elastic_dipole_eV": {"r²SCAN": [15.9, 15.9, 19.5, 0.0, 0.0, -3.4], "HSE06": [16.2, 16.2, 19.8, 0.0, 0.0, -3.3], "PBEsol": [13.6, 13.6, 16.2, 0.0, 0.0, -3.1]}, "relaxation_volume_Å3": {"r²SCAN": 19.5, "HSE06": 19.2, "PBEsol": 16.5}, "relaxation_volume_with_the_Fermi_level_at_the_conduction_band_Å3": {"r²SCAN": 22.9, "HSE06": 22.4, "PBEsol": 19.9}}, "saddle": {"charge": -3, "net_spin_μB": 0, "structure_in_r²SCAN": {"point_group_within_0.04_Å": "1", "in_words": "One Sc has 1 B at 2.32 Å, 2 As at 2.41 Å and 2 As at 2.59 to 2.69 Å, and lies 0.74 Å from a site of B, which in the perfect crystal has 4 neighbours at a mean 2.07 Å. One B lies between the sites, with 2 As at 1.99 to 2.11 Å, 1 Sc at 2.32 Å and 1 As at 2.34 Å. A site of B, which in the perfect crystal has 4 neighbours at a mean 2.07 Å, is empty, with 1 As at 1.83 Å and 3 As at 1.99 to 2.12 Å from its middle. A site of B, which in the perfect crystal has 4 neighbours at a mean 2.07 Å, is empty, with 1 As at 1.82 Å, 2 As at 2.04 to 2.15 Å and 1 As at 2.31 Å from its middle. The host's other largest moves are As by 0.71 Å and As by 0.66 Å.", "nearest_atoms_Å": ["Sc -1.02 -1.10 0.98", "B 0.54 -0.03 -0.36", "As 0.76 -0.24 2.37", "As -2.42 -0.29 -0.81", "As -2.12 1.75 -2.61", "As 0.15 1.92 -0.48", "As 2.61 1.77 2.04", "As 2.55 -0.69 -0.46", "As 0.36 -0.68 -2.60", "As -2.19 -3.11 2.11", "As 0.29 -3.02 -0.36"]}, "Bader_charges_and_volumes_in_r²SCAN": "Sc +1.48 e and 10.6 Å³; B -0.01 e and 9.6 Å³", "elastic_dipole_eV": {"r²SCAN": [14.9, 16.6, 13.3, 1.6, -2.7, 1.8], "HSE06": [15.6, 16.3, 12.0, 2.1, -3.1, 2.4], "PBEsol": [10.4, 13.8, 10.4, -1.0, -2.5, 1.0]}, "relaxation_volume_Å3": {"r²SCAN": 17.0, "HSE06": 16.1, "PBEsol": 13.1}, "relaxation_volume_with_the_Fermi_level_at_the_conduction_band_Å3": {"r²SCAN": 20.4, "HSE06": 19.3, "PBEsol": 16.5}}, "hop": {"largest_moves_between_its_ends": "B by (2.5, 0.0, 2.5) Å", "barrier_eV": {"r²SCAN": 3.43, "HSE06": 3.56, "PBEsol": 2.93}, "migration_dipole_eV": {"r²SCAN": [-2.2, -0.5, -3.8, 1.6, -2.7, 1.8], "HSE06": [-1.8, -1.0, -5.4, 2.1, -3.1, 2.4], "PBEsol": [-4.1, -0.7, -4.1, -1.0, -2.5, 1.0]}, "migration_volume_Å3": {"r²SCAN": -2.5, "HSE06": -3.0, "PBEsol": -3.4}, "slopes_of_the_barrier": {"meV_per_%_of_biaxial_strain": {"(0 0 1)": {"r²SCAN": 10, "HSE06": 3, "PBEsol": 27}, "(0 1 0)": {"r²SCAN": 58, "HSE06": 67, "PBEsol": 79}, "(1 0 0)": {"r²SCAN": 33, "HSE06": 56, "PBEsol": 27}}, "meV_per_%_of_strain_under_uniaxial_stress": {"[1 1 0]": {"r²SCAN": -14, "HSE06": -23, "PBEsol": 3}, "[1 -1 0]": {"r²SCAN": 23, "HSE06": 26, "PBEsol": 24}, "[1 0 -1]": {"r²SCAN": 1, "HSE06": 1, "PBEsol": 12}, "[0 1 1]": {"r²SCAN": 1, "HSE06": 6, "PBEsol": 24}, "[0 1 -1]": {"r²SCAN": 32, "HSE06": 49, "PBEsol": 3}, "[1 0 1]": {"r²SCAN": 56, "HSE06": 65, "PBEsol": 64}}}, "classical_rates_with_an_assumed_prefactor_of_1e13_per_s": {"at_400_°C": {"log10_of_hops_per_s": {"r²SCAN": -12.7, "HSE06": -13.6, "PBEsol": -8.9}, "factor_at_1_GPa_of_pressure": {"r²SCAN": 1.3, "HSE06": 1.4, "PBEsol": 1.4}, "range_of_the_methods_in_decades": 4.7}}}, "agreement_of_the_methods": "Each of the defect's volumes and slopes has 3 methods. Of the 14 that aren't close to zero, they differ on the sign of 1 (the uniaxial slope for the barrier on [1 1 0]), and their range is a median 26% of the largest size.", "series_in_r²SCAN": {"hydrostatic_pressure": {"volume_change_%": [-1.5, 0.0, 1.5], "pressure_GPa": [2.18, 0.0, -2.04], "lowest_form": {"mean_distance_from_Sc_to_its_5_nearest_As_Å": [2.489, 2.502, 2.515], "mean_distance_from_an_empty_site_of_B_to_its_neighbours_Å": [2.139, 2.155, 2.172]}, "saddle": {"mean_distance_from_Sc_to_its_1_nearest_B_Å": [2.314, 2.32, 2.325], "mean_distance_from_an_empty_site_of_B_to_its_neighbours_less_any_that_has_left_its_site_Å": [2.018, 2.035, 2.053]}, "barrier_eV": [3.391, 3.428, 3.457]}, "biaxial_strain_on_(0 0 1)_unless_another_is_named": {"strain_%": [-2.0, -1.0, 0.0, 1.0, 2.0], "stress_GPa": [-7.02, -3.38, 0.0, 3.12, 6.01], "volume_change_per_unit_strain": 1.54, "lowest_form": {"plane": ["(0 0 1)", "(0 0 1)", null, "(0 1 0)", "(0 1 0)"], "mean_distance_from_Sc_to_its_5_nearest_As_Å": [2.475, 2.488, 2.502, 2.514, 2.527], "mean_distance_from_an_empty_site_of_B_to_its_neighbours_Å": [2.134, 2.144, 2.155, 2.175, 2.195]}, "saddle": {"plane": ["(0 1 0)", "(0 1 0)", null, "(0 0 1)", "(0 0 1)"], "mean_distance_from_Sc_to_its_1_nearest_B_Å": [2.317, 2.317, 2.32, 2.325, 2.33], "mean_distance_from_an_empty_site_of_B_to_its_neighbours_less_any_that_has_left_its_site_Å": [1.995, 2.015, 2.035, 2.051, 2.068]}, "barrier_eV": [3.316, 3.389, 3.428, 3.443, 3.435]}, "uniaxial_stress_along_[1 1 0]_unless_another_is_named": {"strain_%": [-1.0, 0.0, 1.0], "stress_GPa": [-3.29, 0.0, 3.1], "volume_change_per_unit_strain": 0.76, "lowest_form": {"direction": ["[1 1 0]", null, "[1 -1 0]"], "mean_distance_from_Sc_to_its_5_nearest_As_Å": [2.499, 2.502, 2.513], "mean_distance_from_an_empty_site_of_B_to_its_neighbours_Å": [2.153, 2.155, 2.165]}, "saddle": {"direction": ["[1 0 1]", null, "[1 1 0]"], "mean_distance_from_Sc_to_its_1_nearest_B_Å": [2.316, 2.32, 2.325], "mean_distance_from_an_empty_site_of_B_to_its_neighbours_less_any_that_has_left_its_site_Å": [2.025, 2.035, 2.041]}, "barrier_eV": [3.419, 3.428, 3.472]}}, "run_times": ["r²SCAN relaxation and search for lower states of the perfect supercell, in the DFT code (256 atoms): 276 s on 16 vCPUs (AMD EPYC).", "r²SCAN relaxation and search for lower states, in the DFT code (255 atoms): 502 s on 16 vCPUs (AMD EPYC 9755).", "r²SCAN relaxations and searches for lower states under strain of the perfect supercell, in the DFT code, 6 runs (256 atoms): 374 to 2,230 s each on 16 vCPUs (AMD EPYC, Intel Xeon).", "r²SCAN relaxations and searches for lower states under strain, in the DFT code (255 atoms): 3,456 s on 16 vCPUs (Intel Xeon 6975P-C).", "r²SCAN saddle search and search for lower states, in the DFT code (255 atoms): 2,607 s on 16 vCPUs (AMD EPYC 9755).", "r²SCAN saddle searches and searches for lower states under strain, in the DFT code (255 atoms): 9,019 s on 16 vCPUs (AMD EPYC 9755).", "HSE06 relaxation and search for lower states of the perfect supercell, in the DFT code (256 atoms): 41 s on one H200.", "HSE06 relaxation and search for lower states, in the DFT code (255 atoms): 55 s on one H100.", "HSE06 saddle search and search for lower states, in the DFT code (255 atoms): 76 s on one H100.", "PBEsol relaxation and search for lower states of the perfect supercell, in the DFT code (256 atoms): 328 s on 16 vCPUs (AMD EPYC 9755).", "PBEsol relaxation and search for lower states, in the DFT code (255 atoms): 219 s on 16 vCPUs (Intel Xeon 6975P-C).", "PBEsol saddle search and search for lower states, in the DFT code (255 atoms): 1,656 s on 16 vCPUs (AMD EPYC 9755)."]}